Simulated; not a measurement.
{"formula": "Ta2VMn3", "space_group": "P6_3/mmc", "property": "orbital make-up of the electronic states", "method": {"name": "r²SCAN, with Löwdin's projections of the states", "program": "our DFT code", "known_error": "In our tests on 61 crystals, our DFT code and VASP agreed within 0.05 eV on a centre and 1 point on a share nine times in ten, but another choice of orbitals often changes a share by 10 to 60% of itself, and typically moves a centre by 0.1 eV, or by 0.3 for an early metal's d and 0.7 for a metal's p."}, "notes": ["Our DFT code projects the states on free atoms' orbitals, made orthogonal by Löwdin's method, and our own script averages over energy, so counts and shares are approximate.", "A shell's centre is the mean energy of the middle 80% of its filled states, over all its element's atoms, and its marks are the means around their 10% and 90% points. Its count includes its share of the bonds, so a formally empty shell has one too.", "Energies are from the Fermi level, and states are counted down to −12 eV, or −17 for Ta 5d and V 3d. A shell may have gaps between its marks, so its centre is a mean and needn't be a level. Weight in a distant band can pull a mark far out, and the centre too.", "Densities of states are of both spins, and are converged to about 5%, except beside narrow peaks and in dips. Those at the Fermi level are averaged over about 0.1 eV, so beside a steep edge they take in its tail.", "The rest of the states lies in shells that aren't named, such as most elements' outer s, or in no orbital, as between the atoms. Most metals' empty p shells aren't projected on, so their neighbours' counts and shares take in part of that weight.", "These states are calculated without spin–orbit coupling, which would split Ta 5d.", "The remaining notes are on the crystal's structure and ground state.", "r²SCAN can give a metal moments that are too large, or that the real one lacks, and can choose the wrong order."], "caution": "The crystal's structure or ground state is in some doubt; see the notes after the results.", "structure": {"cell": {"a": 4.966, "c": 7.996}, "sites": [["Ta", "4f", "1/3", "2/3", 0.0664], ["V", "2a", 0, 0, 0], ["Mn", "6h", 0.8282, 0.6564, 0.25]], "relaxed_in": "r²SCAN", "starting_structure": "a calculated one from the Open Quantum Materials Database"}, "values": {"filled_shells": {"Ta 5d": {"electrons_per_atom": 4.1, "centre_eV": -2.19, "lower_mark_eV": -4.3, "upper_mark_eV": -0.6}, "V 3d": {"electrons_per_atom": 3.9, "centre_eV": -1.88, "lower_mark_eV": -3.9, "upper_mark_eV": -0.6}, "Mn 3d": {"electrons_per_atom": 5.8, "centre_eV": -2.38, "lower_mark_eV": -4.1, "upper_mark_eV": -0.7}}, "states_at_the_fermi_level_per_eV_per_atom": 0.85, "mean_states_per_eV_per_atom_in_ranges_from_the_fermi_level": {"−1.5 to 0 eV": 1.17, "−0.3 to 0 eV": 0.79, "0 to 0.3 eV": 0.83, "0 to 1.5 eV": 0.94}, "shares_at_the_fermi_level_percent": {"Mn 3d": 40, "Ta 5d": 31, "V 3d": 15, "the rest": 14}, "states_at_the_fermi_level_per_eV_per_atom_of_its_element": {"Ta 5d": 0.79, "V 3d": 0.75, "Mn 3d": 0.68}}, "ground_state": {"method": "r²SCAN", "program": "our DFT code", "energy_above_hull_meV_per_atom": 21, "magnetic_order": "antiferromagnetic"}, "notes_on_the_results": {"notes": ["Within 1.5 eV of the Fermi level the density of states, per eV and atom and averaged over about 0.1 eV, is highest (1.72) at −1.20 eV. Within 1.5 eV of the Fermi level it is lowest (0.67) at −0.30 eV.", "The remaining notes are on the crystal's structure and ground state.", "In its magnetic order, a distortion strains the crystal by up to 1.1% and shifts atoms by up to 0.04 Å, which is averaged out in the structure that is given."]}, "run_times": {"this_property": ["Our DFT code, r²SCAN single point with density of states (24 atoms, 140 k-points, 936-point k-mesh for the density of states, spin-polarised): 3.3 min on 16 vCPUs (Intel Xeon)."]}}